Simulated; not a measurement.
{"formula": "Mg5AgIn2", "space_group": "Imm2", "property": "plasma frequency and Fermi velocity", "method": {"name": "r²SCAN", "program": "The DFT code and BoltzTraP2 26.3.1", "known_error": "In our tests on 28 metals, its plasma frequencies missed the measured ones by 13% in the median and were mostly too high, most of all in the magnets Fe and FeSn, at 1.7 and 2.6 times the measured."}, "notes": ["BoltzTraP2 interpolated the bands from 1331 irreducible k-points. The sums over the Fermi surface are at 300 K, without spin–orbit coupling. The plasma frequency is Drude's, unscreened. All electrons are taken to have one mean free path λ, which isn't calculated. Correlations that make electrons heavier are left out."], "values": {"plasma_frequency_eV": 6.42, "rms_fermi_velocity_1e5_m_per_s": 10.7, "resistivity_times_mean_free_path_1e-16_ohm_m2": 13.2, "lowest_plasma_frequency_eV": 5.43, "highest_plasma_frequency_eV": 7.02, "resistivity_times_mean_free_path_along_best_axis_1e-16_ohm_m2": 11.6, "resistivity_times_mean_free_path_along_worst_axis_1e-16_ohm_m2": 17.0}, "structure": {"cell": {"a": 6.359, "b": 7.797, "c": 6.898}, "sites": [["Mg", "2a", 0, 0, 0], ["Mg", "8e", 0.2481, 0.2147, 0.3016], ["Ag", "2a", 0, 0, 0.5838], ["In", "2b", 0, 0.5, 0.0857], ["In", "2b", 0, 0.5, 0.5191]], "relaxed_in": "r²SCAN", "starting_structure": "a calculated one from the Alexandria database"}, "ground_state": {"method": "r²SCAN", "program": "dft", "energy_above_hull_meV_per_atom": 50, "magnetic_order": "none"}, "notes_on_the_results": {"notes": ["The plasma frequency is 7.02 eV along b, 6.69 along a and 5.43 along c, with a root mean square of 6.42. On their own k-mesh, these sums have 0.30 states per eV and atom at the Fermi level.", "The resistivity times λ is 11.6 × 10⁻¹⁶ Ω m² along b, 12.3 along a and 17.0 along c, with a harmonic mean of 13.2."]}, "run_times": {"this_property": ["r²SCAN single point with band energies (8 atoms, 288 k-points, bands at 89 k-points): 19 s on 4 vCPUs (AMD EPYC).", "r²SCAN single point with band energies, 6 runs (8 atoms, 288 k-points): from 13 s (bands at 216 k-points) to 41 s (bands at 320 k-points) on 16 vCPUs, summing to 2.4 min.", "BoltzTraP2, band interpolation and Boltzmann transport, 4 runs (8 atoms, 6 bands): from 12 s (89 irreducible k-points) to 19 s (1,331 irreducible k-points) on 4 vCPUs (AMD EPYC), summing to 58 s.", "Together these used 44 vCPU-minutes."]}}